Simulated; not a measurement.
{"formula": "Cs2Rb3TlF6", "space_group": "C2/m", "property": "band gap", "method": {"name": "HSE06, without phonons or spin–orbit coupling, but for the values that name the coupling", "program": "dft", "known_error": "In our tests on ten halides of Tl or Pb, HSE06 without spin–orbit coupling missed the measured gap by 0.3 eV on average, either way."}, "notes": ["The change that spin–orbit coupling makes to the gap is from HSE06 made self-consistent with it.", "In our tests on five halides of Tl or Pb, HSE06's gap with the coupling was 0.4 to 1.0 eV narrower than the measured one.", "Coordinates of k are in the reciprocal axes of the conventional cell."], "values": {"band_gap_eV": 5.58, "gap_type": "indirect, but nearly direct", "valence_top_at": "zone-boundary point k = (0.5, 0.5, −0.5)", "conduction_bottom_at": "zone-boundary point k = (0, 0, 0.5)", "least_direct_gap_eV": 5.59, "least_direct_gap_at": "zone-boundary point k = (0.5, 0.5, −0.5)", "band_gap_with_spin_orbit_eV": 5.29, "gap_type_with_spin_orbit": "direct, or nearly so", "least_direct_gap_with_spin_orbit_eV": 5.29}, "structure": {"cell": {"a": 17.725, "b": 4.062, "c": 8.153, "beta": 103.26}, "sites": [["Cs", "4i", 0.3342, 0, 0.1699], ["Rb", "2a", 0, 0, 0], ["Rb", "4i", 0.3347, 0, 0.6644], ["Tl", "2c", 0, 0, 0.5], ["F", "4i", 0.1614, 0, 0.0941], ["F", "4i", 0.1638, 0, 0.5693], ["F", "4i", 0.4964, 0, 0.7448]], "relaxed_in": "r²SCAN", "starting_structure": "a calculated one from the Alexandria database"}, "ground_state": {"method": "r²SCAN", "program": "dft", "energy_above_hull_meV_per_atom": 20, "band_gap_eV": 4.78, "band_gap_with_spin_orbit_eV": 4.46, "magnetic_order": "none"}, "run_times": {"this_property": ["HSE06 single point with band energies, 2 runs (12 atoms): 11 s (15 k-points, bands at 2 k-points) and 21 s (25 k-points, bands at 8 k-points) on 16 vCPUs (Intel Xeon).", "HSE06+SOC single point with band energies (12 atoms, 15 k-points, bands at 2 k-points): 90 s on 16 vCPUs (Intel Xeon).", "Together these used 33 vCPU-minutes."]}}